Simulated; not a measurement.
{"formula": "Ba2Sr6RhIr", "space_group": "Fm-3m", "property": "Bader charges", "method": {"name": "r²SCAN, with Bader's analysis of the density", "program": "our DFT code", "known_error": "In our tests on over 100 crystals, our DFT code's and VASP's mean charges of an element differed by 0.01 e in the median, and by about 0.3 e at most, in perchlorates, where our DFT code's match a calculation with all the electrons."}, "notes": ["A Bader charge is not an oxidation state: in a salt it's usually smaller, and in an alloy it also counts how the atoms share the space.", "Our own script averages the atoms' charges, and gives any maximum of the density on a bond between two like atoms of a non-metal or metalloid to those atoms.", "The values leave out spin–orbit coupling.", "The remaining notes are on the crystal's structure and ground state.", "r²SCAN can give a metal moments that are too large, or that the real one lacks, and can choose the wrong order."], "caution": "Some of these results are doubtful; see the notes after them.", "values": {"mean_charges_e": null}, "structure": {"cell": {"a": 12.07}, "sites": [["Ba", "8c", 0.25, 0.25, 0.25], ["Sr", "24e", 0.2513, 0, 0], ["Rh", "4a", 0, 0, 0], ["Ir", "4b", 0.5, 0.5, 0.5]], "relaxed_in": "r²SCAN", "starting_structure": "a calculated one from the Alexandria database"}, "ground_state": {"method": "r²SCAN", "program": "our DFT code", "energy_above_hull_meV_per_atom": 75, "magnetic_order": "ferromagnetic", "kind_of_order_is_decided_in_this_method": false}, "notes_on_the_results": {"notes": ["A run for this analysis departs from the ground state's: a moment differs by 0.59 μB. So one of the two isn't converged, or they are in different states. For that reason its figures, which follow, don't count as the crystal's values.", "Bader charges, in e, as each element's mean: Rh −2.79 and Ir −2.97.", "The density has maxima away from the nuclei, whose 0.95 electrons per formula unit belong to no atom.", "Some are so faint that a small change of the density could remove them. Ba has +0.49 e with them and about +0.33 without and Sr has +0.96 e with them and about +0.85 without, so these charges are not settled.", "The atoms' regions have mean volumes, in Å³, of: Ba 52.3, Sr 30.8, Rh 63.3 and Ir 63.2. They leave out 5% of the cell, where the density is under 0.001 electrons per bohr³ or belongs to no atom.", "The remaining notes are on the crystal's structure and ground state.", "The magnetic order is undecided, since the lowest states are too close to rank with confidence."]}, "run_times": {"this_property": ["Our DFT code, r²SCAN single point with Bader charges, 2 runs (10 atoms, 6×6×6 k-mesh, spin-polarised): 2.0 min each on 4 vCPUs (Intel Xeon)."]}}